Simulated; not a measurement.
{"formula": "Sr2PdHfO6", "space_group": "P2_1/c", "property": "band gap", "method": {"name": "HSE06, without phonons or spin–orbit coupling, but for the values that name the coupling", "program": "dft", "known_error": "We have no test on such crystals, and in our tests on nine compounds of Pd, Pt or Ir without moments, none an oxide, fluoride or chloride, HSE06 missed the measured gap by 0.3 eV on average, either way."}, "notes": ["If this gap lies between the filled and the empty d levels of Pd, excitations within that shell can absorb light far below it.", "The change that spin–orbit coupling makes to the gap is from HSE06 made self-consistent with it.", "Coordinates of k are in the reciprocal axes of the conventional cell."], "structure": {"cell": {"a": 5.676, "b": 5.649, "c": 9.799, "beta": 125.29}, "sites": [["Sr", "4e", 0.2455, 0.0182, 0.749], ["Pd", "2a", 0, 0, 0], ["Hf", "2d", 0.5, 0, 0.5], ["O", "4e", 0.1927, 0.2285, 0.4714], ["O", "4e", 0.2412, 0.7218, 0.4706], ["O", "4e", 0.3019, 0.0061, 0.2463]], "relaxed_in": "r²SCAN", "starting_structure": "a guess, made by putting other elements into another crystal's structure, and relaxing or resizing it with learned potentials"}, "values": {"band_gap_eV": 3.06, "gap_type": "indirect, but nearly direct", "valence_top_at": "zone-boundary point k = (0.5, 0.5, −0.5)", "conduction_bottom_at": "Γ", "least_direct_gap_eV": 3.07, "least_direct_gap_at": "Γ", "band_gap_with_spin_orbit_eV": 3.03, "least_direct_gap_with_spin_orbit_eV": 3.05}, "ground_state": {"method": "r²SCAN", "program": "dft", "energy_above_hull_meV_per_atom": 0, "band_gap_eV": 1.7, "band_gap_with_spin_orbit_eV": 1.67, "magnetic_order": "none"}, "run_times": {"this_property": ["HSE06 single point with band energies, 2 runs (20 atoms): 25 s (18 k-points, bands at 1 k-point) and 38 s (32 k-points, bands at 2 k-points) on 16 vCPUs (AMD EPYC).", "HSE06+SOC single point with band energies (20 atoms, 18 k-points, bands at 1 k-point): 95 s on 32 vCPUs (AMD EPYC).", "Together these used 67 vCPU-minutes."]}}